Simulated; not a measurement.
{"formula": "Rb2KYF6", "space_group": "P2_1/c", "property": "phonon spectrum", "method": {"name": "harmonic phonons by finite displacements in r²SCAN", "program": "The DFT code for the forces and phonopy 4.13 for the interpolation, with our own scripts for the force constants and sums", "known_error": "In our tests of r²SCAN on insulators without moments, the highest optical frequency at Γ, without any longitudinal shift, was typically 1.3% from the measured one (91 crystals) and the entropy at 298 K 1.2% (62), with nine in ten within about 6 and 4%, but one soft polar mode was 30% too low."}, "notes": ["The force constants are from frozen waves at 8 distinct wavevectors, on a superlattice that is at least 12 Å across.", "The LO–TO splitting is from Born charges and ε∞ found by perturbation theory with r²SCAN.", "The sums over the modes are given whether or not the crystal survives to each temperature, and leave out anharmonicity and thermal expansion.", "An instability between the calculated wavevectors could be missed, as could a weak one to a uniform strain.", "The Debye temperature is that of a Debye spectrum with the same mean frequency, and can lie far from the usual one, which rests on the sound waves.", "The dispersion's lines are in the reciprocal axes of the conventional cell, and run from Γ up to the wave that doubles the primitive cell. A point with * is interpolated, which is least sure for the lowest branches, and can make a real mode imaginary. At ζ = 0 the longitudinal modes have their shift for that direction.", "Wavevectors q are in the reciprocal axes of the conventional cell.", "The remaining notes are on the crystal's structure and ground state.", "The gap of a halide in r²SCAN is typically 25 to 35% too narrow, by our tests."], "values": {"has_imaginary_modes": false, "highest_frequency_cm-1": 466, "optical_frequencies_at_gamma_cm-1": [39, 52, 52, 54, 55, 60, 67, 68, 72, 77, 77, 82, 83, 83, 85, 98, 98, 100, 103, 105, 117, 119, 126, 129, 132, 133, 138, 151, 152, 158, 158, 167, 176, 179, 188, 197, 199, 203, 204, 204, 206, 209, 215, 228, 245, 369, 372, 375, 382, 383, 388, 393, 395, 404, 411, 464, 465], "frequencies_at_zone_boundary_cm-1": {"q = (1/2, 0, 0)": [25, 30, 37, 40, 44, 45, 47, 56, 59, 59, 63, 74, 78, 81, 83, 83, 93, 94, 95, 97, 112, 113, 118, 119, 122, 125, 137, 139, 141, 142, 150, 157, 158, 159, 169, 171, 184, 186, 187, 193, 195, 200, 202, 206, 231, 231, 238, 238, 372, 372, 378, 379, 382, 383, 389, 392, 447, 451, 466, 466], "q = (0, 1/2, 1/2)": [28, 28, 38, 38, 47, 47, 49, 49, 61, 61, 64, 64, 83, 83, 85, 85, 95, 95, 106, 106, 107, 107, 118, 118, 128, 128, 145, 145, 145, 145, 150, 150, 158, 158, 161, 161, 187, 187, 194, 194, 200, 200, 203, 203, 222, 222, 235, 235, 373, 373, 378, 378, 384, 384, 389, 389, 451, 451, 465, 465], "q = (0, 0, 1/2)": [29, 29, 34, 34, 43, 43, 55, 55, 62, 62, 74, 74, 78, 78, 83, 83, 92, 92, 99, 99, 108, 108, 115, 115, 121, 121, 130, 130, 140, 140, 153, 153, 163, 163, 170, 170, 184, 184, 200, 200, 204, 204, 211, 211, 217, 217, 233, 233, 370, 370, 380, 380, 384, 384, 392, 392, 446, 446, 465, 465], "q = (1/2, 1/2, 0)": [34, 34, 41, 41, 49, 49, 51, 51, 54, 54, 57, 57, 80, 80, 82, 82, 87, 87, 93, 93, 102, 102, 112, 112, 128, 128, 138, 138, 143, 143, 147, 147, 167, 167, 171, 171, 180, 180, 193, 193, 199, 199, 205, 205, 237, 237, 244, 244, 375, 375, 380, 380, 393, 393, 402, 402, 419, 419, 465, 465], "q = (1/2, 1/2, 1/2)": [38, 38, 39, 39, 44, 44, 57, 57, 60, 60, 63, 63, 72, 72, 84, 84, 85, 85, 87, 87, 105, 105, 109, 109, 118, 118, 136, 136, 138, 138, 148, 148, 162, 162, 174, 174, 176, 176, 201, 201, 206, 206, 211, 211, 228, 228, 249, 249, 374, 374, 386, 386, 393, 393, 403, 403, 410, 410, 464, 464], "q = (0, 1/2, 0)": [39, 39, 42, 42, 47, 47, 54, 54, 58, 58, 61, 61, 70, 70, 88, 88, 93, 93, 100, 100, 108, 108, 118, 118, 127, 127, 140, 140, 142, 142, 151, 151, 156, 156, 168, 168, 184, 184, 198, 198, 200, 200, 204, 204, 229, 229, 234, 234, 372, 372, 378, 378, 388, 388, 397, 397, 440, 440, 465, 465], "q = (1/2, 0, 1/2)": [39, 39, 41, 41, 46, 46, 50, 50, 57, 57, 65, 65, 76, 76, 85, 85, 89, 89, 100, 100, 102, 102, 115, 115, 128, 128, 135, 135, 142, 142, 148, 148, 162, 162, 172, 172, 184, 184, 192, 192, 197, 197, 206, 206, 233, 233, 240, 240, 372, 372, 379, 379, 383, 383, 397, 397, 441, 441, 466, 466]}, "dispersion_cm-1": {"(ζ, 0, 0)": {"ζ = 0": [0, 0, 0, 39, 52, 54, 54, 55, 60, 67, 69, 72, 77, 77, 82, 83, 84, 98, 98, 99, 100, 103, 105, 117, 122, 126, 129, 132, 133, 138, 151, 155, 158, 167, 172, 176, 182, 188, 197, 199, 203, 204, 206, 208, 215, 228, 235, 245, 369, 372, 375, 383, 386, 390, 393, 404, 411, 460, 464, 465], "ζ = 1/4*": [27, 29, 40, 42, 46, 48, 52, 54, 60, 62, 69, 70, 73, 77, 78, 84, 90, 90, 96, 98, 103, 107, 114, 115, 123, 132, 132, 134, 134, 142, 152, 152, 163, 165, 168, 178, 182, 182, 194, 197, 198, 200, 207, 207, 220, 235, 237, 239, 370, 371, 376, 381, 384, 386, 390, 400, 431, 455, 465, 466], "ζ = 1/2": [25, 30, 37, 40, 44, 45, 47, 56, 59, 59, 63, 74, 78, 81, 83, 83, 93, 94, 95, 97, 112, 113, 118, 119, 122, 125, 137, 139, 141, 142, 150, 157, 158, 159, 169, 171, 184, 186, 187, 193, 195, 200, 202, 206, 231, 231, 238, 238, 372, 372, 378, 379, 382, 383, 389, 392, 447, 451, 466, 466]}, "(0, ζ, 0)": {"ζ = 0": [0, 0, 0, 39, 52, 52, 54, 55, 62, 67, 68, 72, 77, 77, 82, 83, 84, 85, 98, 100, 102, 105, 109, 119, 120, 127, 129, 132, 133, 138, 151, 152, 158, 160, 176, 179, 181, 197, 199, 203, 204, 204, 206, 209, 215, 219, 228, 245, 369, 372, 375, 382, 388, 392, 395, 404, 411, 456, 464, 465], "ζ = 1/4*": [23, 26, 41, 43, 50, 51, 54, 54, 60, 61, 62, 67, 72, 74, 82, 86, 88, 89, 97, 99, 101, 111, 114, 120, 122, 127, 134, 134, 138, 141, 150, 152, 160, 162, 169, 175, 182, 190, 199, 200, 200, 203, 204, 212, 215, 224, 234, 242, 370, 371, 376, 381, 387, 391, 392, 406, 421, 452, 464, 465], "ζ = 1/2": [39, 39, 42, 42, 47, 47, 54, 54, 58, 58, 61, 61, 70, 70, 88, 88, 93, 93, 100, 100, 108, 108, 118, 118, 127, 127, 140, 140, 142, 142, 151, 151, 156, 156, 168, 168, 184, 184, 198, 198, 200, 200, 204, 204, 229, 229, 234, 234, 372, 372, 378, 378, 388, 388, 397, 397, 440, 440, 465, 465]}, "(0, 0, ζ)": {"ζ = 0": [0, 0, 0, 39, 52, 54, 55, 58, 60, 67, 72, 75, 77, 77, 82, 83, 85, 95, 98, 98, 100, 103, 105, 117, 120, 126, 130, 132, 133, 141, 151, 158, 158, 164, 167, 176, 187, 188, 197, 203, 203, 204, 206, 208, 215, 225, 228, 245, 369, 372, 375, 383, 383, 392, 393, 404, 411, 460, 464, 465], "ζ = 1/4*": [16, 17, 35, 37, 46, 46, 51, 56, 59, 70, 70, 75, 77, 81, 83, 84, 91, 94, 98, 100, 101, 106, 108, 116, 119, 127, 128, 130, 131, 146, 152, 156, 160, 163, 168, 176, 183, 187, 198, 201, 204, 205, 208, 209, 214, 225, 227, 241, 369, 372, 376, 384, 384, 389, 392, 394, 428, 457, 465, 465], "ζ = 1/2": [29, 29, 34, 34, 43, 43, 55, 55, 62, 62, 74, 74, 78, 78, 83, 83, 92, 92, 99, 99, 108, 108, 115, 115, 121, 121, 130, 130, 140, 140, 153, 153, 163, 163, 170, 170, 184, 184, 200, 200, 204, 204, 211, 211, 217, 217, 233, 233, 370, 370, 380, 380, 384, 384, 392, 392, 446, 446, 465, 465]}}, "density_of_states": {"bin_width_cm-1": 25, "percent_of_modes": [0, 10, 10, 12, 9, 10, 8, 8, 6, 6, 0, 0, 0, 0, 3, 9, 1, 2, 4]}, "mean_frequency_cm-1": 181, "mean_frequency_by_element_cm-1": {"Rb": 75, "K": 149, "Y": 198, "F": 219}, "debye_temperature_of_the_mean_frequency_K": 348, "widest_gap_cm-1": 120, "branch_groups": [{"branches": 48, "range_cm-1": [0, 249], "kinetic_energy_percent": {"F": 53, "Rb": 25, "K": 12}}, {"branches": 12, "range_cm-1": [369, 466], "kinetic_energy_percent": {"F": 86, "Y": 13}}], "zero_point_energy_meV_per_atom": 33.7, "vibrational_free_energy_meV_per_atom": {"50 K": 33, "100 K": 27, "200 K": 6, "298 K": -26, "600 K": -167, "1000 K": -412}, "vibrational_entropy_J_per_K_mol_atoms": {"50 K": 5.7, "100 K": 14.1, "200 K": 26.9, "298 K": 35.7, "600 K": 52.4, "1000 K": 64.9}, "isochoric_heat_capacity_J_per_K_mol_atoms": {"50 K": 8.8, "100 K": 15.5, "200 K": 21.0, "298 K": 22.9, "600 K": 24.4, "1000 K": 24.7}, "isochoric_specific_heat_at_298_K_J_per_g_K": 0.554, "mean_on_site_force_constant_N_per_m": {"Rb": 36, "K": 57, "Y": 302, "F": 73}, "rms_displacement_along_one_axis_at_298_K_Å": {"Rb": 0.167, "K": 0.133, "Y": 0.112, "F": 0.187}, "rms_displacement_along_one_axis_at_0_K_Å": {"Rb": 0.057, "K": 0.059, "Y": 0.042, "F": 0.08}, "rms_displacement_by_axis_at_298_K_Å": {"Rb": {"a": 0.166, "b": 0.16, "c": 0.174}, "K": {"a": 0.135, "b": 0.127, "c": 0.133}, "Y": {"a": 0.114, "b": 0.11, "c": 0.114}, "F": {"a": 0.183, "b": 0.182, "c": 0.192}}}, "structure": {"cell": {"a": 6.472, "b": 6.643, "c": 11.202, "beta": 124.93}, "sites": [["Rb", "4e", 0.2349, 0.0454, 0.7482], ["K", "2a", 0, 0, 0], ["Y", "2d", 0.5, 0, 0.5], ["F", "4e", 0.1891, 0.1864, 0.4582], ["F", "4e", 0.2633, 0.7349, 0.4456], ["F", "4e", 0.3643, 0.0376, 0.2735]], "relaxed_in": "r²SCAN", "starting_structure": "a calculated one from the Materials Project"}, "ground_state": {"method": "r²SCAN", "program": "dft", "energy_above_hull_meV_per_atom": 5, "magnetic_order": "none"}, "notes_on_the_results": {"notes": ["The optical frequencies at Γ are without the shift of the longitudinal modes, which takes none above the highest.", "The zone's boundary is listed only where a wave doubles the cell. The softest mode there has 56% of its kinetic energy on F and 35% on Rb. F moves furthest."]}, "run_times": {"this_property": ["r²SCAN single point, 37 runs (20 atoms, 32 k-points): 19 to 26 s each on 4 vCPUs (AMD EPYC), summing to 14 min.", "r²SCAN single point, 108 runs (40 atoms, 16 k-points): 11 to 25 s each on 16 vCPUs (AMD EPYC), summing to 28 min.", "r²SCAN DFPT permittivity and Born charges with their ground state (20 atoms, 24 k-points, further k-points of its own for the field's response): 23 s on 4 vCPUs (AMD EPYC 9R45).", "phonopy, phonon spectrum and thermal properties from given force constants (20 atoms): 5 s on 4 vCPUs (AMD EPYC).", "phonopy, phonon density of states from given force constants (20 atoms): 2 s on 4 vCPUs (AMD EPYC).", "phonopy, phonon dispersion from given force constants (20 atoms): 2 s on 4 vCPUs (AMD EPYC).", "Together these used 8.6 vCPU-hours."]}}